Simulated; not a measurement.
{"formula": "Sc2Nb4Sn3C3", "space_group": "C2/c", "property": "plasma frequency and Fermi velocity", "method": {"name": "r²SCAN", "program": "The DFT code and BoltzTraP2 26.3.1", "known_error": "In our tests on 28 metals, its plasma frequencies missed the measured ones by 13% in the median and were mostly too high, most of all in the magnets Fe and FeSn, at 1.7 and 2.6 times the measured."}, "notes": ["BoltzTraP2 interpolated the bands from 2913 irreducible k-points. The sums over the Fermi surface are at 300 K, without spin–orbit coupling. The plasma frequency is Drude's, unscreened. All electrons are taken to have one mean free path λ, which isn't calculated. Correlations that make electrons heavier are left out."], "values": {"plasma_frequency_eV": 3.3, "rms_fermi_velocity_1e5_m_per_s": 3.91, "resistivity_times_mean_free_path_1e-16_ohm_m2": 19.7, "lowest_plasma_frequency_eV": 2.05, "highest_plasma_frequency_eV": 3.78, "resistivity_times_mean_free_path_along_best_axis_1e-16_ohm_m2": 15.7, "resistivity_times_mean_free_path_along_worst_axis_1e-16_ohm_m2": 38.8}, "structure": {"cell": {"a": 9.761, "b": 5.639, "c": 14.609, "beta": 103}, "sites": [["Sc", "8f", 0.0495, 0.0802, 0.9095], ["Nb", "8f", 0.1099, 0.4089, 0.0807], ["Nb", "8f", 0.2269, 0.4197, 0.4192], ["Sn", "4e", 0, 0.5671, 0.25], ["Sn", "8f", 0.1754, 0.0909, 0.2517], ["C", "4c", 0.25, 0.25, 0], ["C", "8f", 0.0859, 0.2568, 0.5001]], "relaxed_in": "r²SCAN", "starting_structure": "a calculated one from the Open Quantum Materials Database"}, "ground_state": {"method": "r²SCAN", "program": "dft", "energy_above_hull_meV_per_atom": 4, "magnetic_order": "none"}, "notes_on_the_results": {"notes": ["The plasma frequency is 3.78 eV along a, 3.77 along b and 2.05 normal to the ab plane, with a root mean square of 3.30. On their own k-mesh, these sums have 0.44 states per eV and atom at the Fermi level.", "The resistivity times λ is 15.7 × 10⁻¹⁶ Ω m² at 2° from a, 15.8 along b and 38.8 at 2° from the normal to the ab plane, with a harmonic mean of 19.7."]}, "run_times": {"this_property": ["r²SCAN single point with band energies, 13 runs (24 atoms, 120 k-points): from 19 s (bands at 57 k-points) to 4.2 min (bands at 729 k-points) on 16 vCPUs, summing to 27 min.", "BoltzTraP2, band interpolation and Boltzmann transport, 5 runs (24 atoms, 10 bands): from 3 s (57 irreducible k-points) to 58 s (2,913 irreducible k-points) on 4 vCPUs (AMD EPYC), summing to 77 s.", "Together these used 7.3 vCPU-hours."]}}